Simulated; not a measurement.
{"formula": "NiAu2InO6", "space_group": "C2/c", "property": "refractive index and optical absorption", "method": {"name": "r²SCAN+U by independent particles, moved to HSE06's gap, without excitons, local fields, phonons or spin–orbit coupling", "program": "dft", "known_error": "We have no test on magnets, and in our tests on 54 other crystals with direct gaps over 1.2 eV, it missed the refractive index measured below the gap by 3% on average."}, "notes": ["Spin–orbit coupling, which is left out, narrows the band gap by an estimated 0.07 eV, and may move the onsets by as much.", "The onsets share the error of HSE06's gap. In our tests on 44 magnetic insulators of 3d metals, HSE06 missed the measured gap, mostly an edge of absorption, by 0.7 eV on average, and was usually too wide.", "The remaining notes are on the crystal's structure and ground state.", "In our tests on oxides, the gap in r²SCAN with a U missed measured ones by 0.5 eV on average, and was about as often too wide as too narrow.", "r²SCAN+U can choose the wrong magnetic order, or give one to a crystal that really has none."], "caution": "Some of these results are doubtful; see the notes after them.", "values": {"refractive_index_at_long_wavelengths": 2.57, "electronic_permittivity": 6.63, "refractive_index_at_589_nm": 2.85, "refractive_index_at_589_nm_by_polarisation": {"perpendicular to the ab plane": 2.4, "along b": 3.01, "along a": 3.1}, "birefringence_at_long_wavelengths": 0.581, "birefringence_at_589_nm": 0.692, "abbe_number": null, "onset_of_direct_absorption_at_1_per_μm_eV": 2.26, "onset_above_band_gap_eV": 0.02, "onset_of_direct_absorption_at_10_per_μm_eV": 3.15, "direct_absorption_at_589_nm_per_μm": 0, "efficiency_of_an_ideal_solar_cell_0.5_μm_thick_by_direct_absorption_percent": 17.2}, "structure": {"cell": {"a": 11.729, "b": 7.213, "c": 5.767, "beta": 103.47}, "sites": [["Ni", "4e", 0, 0.1113, 0.25], ["Au", "8f", 0.247, 0.363, 0.2502], ["In", "4e", 0, 0.6642, 0.25], ["O", "8f", 0.077, 0.3064, 0.1314], ["O", "8f", 0.084, 0.0788, 0.6315], ["O", "8f", 0.1781, 0.3863, 0.7213]], "relaxed_in": "r²SCAN+U (U = 2.4 eV on Ni)", "starting_structure": "a calculated one from the Alexandria database"}, "ground_state": {"method": "r²SCAN+U", "program": "dft", "energy_above_hull_meV_per_atom": 59, "magnetic_order": "antiferromagnetic"}, "notes_on_the_results": {"notes": ["Every transition is moved up by 1.36 eV, which makes the least direct gap 2.24 eV, as in HSE06. That is also its band gap.", "The transition across r²SCAN+U's least direct gap is weak: its Kane energy 2|p|²/m is 0.01 eV, as a mean over polarisations. Several states lie at each end, and the Kane energy is summed over those at one end. The first transition at that point whose mean Kane energy is 1 eV or more lies 2.49 eV higher.", "Some polarisation reaches 1 per μm at 2.24 eV, and at 2.36 eV all of them do, a spread of 0.12 eV. The first polarisation lies along b and the last at 48° from a, 90° apart.", "Up to 9 eV, the mean ε₂, smoothed, has a peak of 9.9 at 5.7 eV.", "The mean index rises by 0.1031 from 656 to 486 nm, for an Abbe number of 18.0, which doesn't count, since the crystal absorbs at or near those wavelengths.", "Sunlight (AM1.5G) offers 10.0 mA/cm² above the band gap of 2.24 eV, of which a film 500 nm thick on a mirror, with no reflection at its front, absorbs 9.6. With only the radiative loss of a perfect absorber with that gap, a film's efficiency would be 17.2%. That is as uncertain as the absorption near the edge.", "The shift exceeds the gap that it corrects, so the strength of the absorption near the edge is uncertain. Where that absorption is strong, the index is uncertain too, even at long wavelengths. In a magnet one shift for all transitions is crude, and those within an ion's own shell, which colour many such crystals, are missing. If p, d or f levels of Au form a band edge, spin–orbit coupling mixes them, which can brighten a weak or forbidden transition, though not one that parity forbids, and can shrink the spread between polarisations.", "The remaining notes are on the crystal's structure and ground state.", "The crystal's relaxation moved far from the starting structure."]}, "run_times": {"this_property": ["HSE06 single point with band energies (40 atoms, 16 k-points, bands at 6 k-points, spin-polarised): 2.0 min on 32 vCPUs (AMD EPYC).", "r²SCAN+U single point with independent-particle optics, 2 runs (40 atoms, 90 k-points, spin-polarised): 1.8 min (1 k-point for the optics, 70 empty bands) and 2.3 h (128 empty bands) on 16 vCPUs (AMD EPYC).", "Together these used 39 vCPU-hours."]}}